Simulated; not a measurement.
{"formula": "Sr3CoScO6", "space_group": "R-3c", "property": "lattice thermal conductivity", "of": {"temperature_K": 600}, "method": {"name": "the phonons' Boltzmann equation with three-phonon, four-phonon and isotope scattering, and wave-like tunnelling between branches, on forces from r²SCAN+U", "program": "The DFT code, phono3py 4.13 and FourPhonon 1.3, with our own scripts for the force constants", "known_error": "In our test of r²SCAN near 300 K on 44 crystals that are bonded in three dimensions, it lay typically 13% above single crystals' measured values and 50% above polycrystals', and one in ten was off by a factor of 2."}, "notes": ["The crystal is taken as perfectly ordered, and any mixing of its elements on one kind of site, as in a solid solution, would usually lower the conductivity, and greatly if their masses differ widely.", "The conductivity is a mean over directions, for the perfect lattice as it is at 0 K, whether or not that survives to this temperature.", "The force constants were fitted to the forces in 64 randomly displaced supercells, with Born charges found by perturbation theory with r²SCAN+U.", "The strongest bonds set the cubic forces' share, which says little of a loosely held atom.", "The carriers' medians are weighted by the heat that each mode carries, and that of the free path needn't be the product of the other two. These medians follow whichever modes still carry the heat, so more scattering can raise them.", "The carriers' speed along a direction is only its part that way, and the figures that name no direction are of the mean.", "Branches are counted from the lowest at each wavevector.", "The phonons' mesh has 375 wavevectors, and a listed mode's share of the heat is that of all its equivalent wavevectors together. The modes nearest Γ also stand for the longer waves that the mesh misses, so their shares, and those of the lowest frequencies, depend on the mesh.", "Tunnelling between branches is in the conductivity, and is left out of the shares of the heat and of the medians.", "Wavevectors q are in the reciprocal axes of the conventional cell.", "The remaining notes are on the crystal's structure and ground state.", "In a compound of low-spin Fe, Co or Ni without moments, the gap in r²SCAN+U can be too wide as well as too narrow."], "values": {"conductivity_W_per_m_K": 4.6, "conductivity_by_axis_W_per_m_K": {"a": 3.3, "b": 3.3, "c": 7.2}, "isotopically_pure_conductivity_W_per_m_K": 4.6, "conductivity_in_100_nm_grains_W_per_m_K": 3.8, "conductivity_by_axis_within_one_100_nm_grain_W_per_m_K": {"a": 2.6, "b": 2.6, "c": 6.3}, "frequency_below_which_heat_is_carried_in_100_nm_grains_cm-1": {"50%": 109, "90%": 335}, "percent_of_heat_by_the_lowest_three_branches_in_100_nm_grains": 50, "lattice_thermal_diffusivity_mm2_per_s": 1.5, "isochoric_heat_capacity_MJ_per_m3_K": 2.99, "heat_carriers": {"median_free_path_nm": 9.6, "median_speed_km_per_s": 3.6, "median_lifetime_ps": 3.1, "percent_of_heat_capacity_that_carries_half_the_heat": 1.6}, "heat_carriers_along_the_best_direction": {"median_speed_km_per_s": 3.0, "median_lifetime_ps": 1.7, "percent_of_heat_capacity_that_carries_half_the_heat": 2.0}, "heat_carriers_along_the_worst_direction": {"median_speed_km_per_s": 2.7, "median_lifetime_ps": 4.3, "percent_of_heat_capacity_that_carries_half_the_heat": 0.38}, "frequency_below_which_heat_is_carried_cm-1": {"50%": 94, "90%": 334}, "percent_of_heat_by_frequency_cm-1": {"0 to 50": 19, "50 to 100": 34, "100 to 150": 12, "150 to 200": 8, "200 to 250": 4, "250 to 300": 8, "300 to 350": 7, "350 to 400": 3, "over 400": 4}, "percent_of_heat_by_branch": {"1": 17, "2": 21, "3": 20, "4": 2, "5": 1, "6": 0, "7 to 66": 39}, "modes_that_carry_the_most_heat": [{"branch": 3, "at": "q = (1/5, 0, 0)", "equivalent_wavevectors": 6, "frequency_cm-1": 52, "speed_km_per_s": 6.4, "lifetime_ps": 12, "percent_of_heat": 5.5}, {"branch": 2, "at": "q = (1/5, 0, 0)", "equivalent_wavevectors": 6, "frequency_cm-1": 30, "speed_km_per_s": 3.7, "lifetime_ps": 22, "percent_of_heat": 3.4}, {"branch": 1, "at": "q = (1/5, 0, 0)", "equivalent_wavevectors": 6, "frequency_cm-1": 29, "speed_km_per_s": 3.6, "lifetime_ps": 18, "percent_of_heat": 2.6}, {"branch": 3, "at": "q = (0, 0, 1/5)", "equivalent_wavevectors": 2, "frequency_cm-1": 47, "speed_km_per_s": 7.2, "lifetime_ps": 15, "percent_of_heat": 2.4}, {"branch": 3, "at": "q = (1/5, 0, 1/5)", "equivalent_wavevectors": 6, "frequency_cm-1": 66, "speed_km_per_s": 6.2, "lifetime_ps": 6.3, "percent_of_heat": 2.2}, {"branch": 2, "at": "q = (1/5, 0, 1/5)", "equivalent_wavevectors": 6, "frequency_cm-1": 43, "speed_km_per_s": 4.1, "lifetime_ps": 14, "percent_of_heat": 2.2}, {"branch": 2, "at": "q = (0, 1/5, 1/5)", "equivalent_wavevectors": 6, "frequency_cm-1": 44, "speed_km_per_s": 4.1, "lifetime_ps": 14, "percent_of_heat": 2.2}, {"branch": 3, "at": "q = (0, 1/5, 1/5)", "equivalent_wavevectors": 6, "frequency_cm-1": 64, "speed_km_per_s": 6.1, "lifetime_ps": 6.3, "percent_of_heat": 2.1}], "heat_capacity_weighted_anharmonic_linewidth_percent_of_frequency": 2.9, "cubic_forces_at_classical_thermal_displacements_percent_of_harmonic": 18, "four_phonon_percent_of_heat_carrying_phonons_scattering": 8, "tunnelling_percent_of_conductivity": 14}, "structure": {"cell": {"a": 9.62, "c": 10.743}, "sites": [["Sr", "18e", 0.3685, 0, 0.25], ["Co", "6b", 0, 0, 0], ["Sc", "6a", 0, 0, 0.25], ["O", "36f", 0.02, 0.1687, 0.3869]], "relaxed_in": "r²SCAN+U (U = 2.3 eV on Co)", "starting_structure": "a guess, made by putting other elements into another crystal's structure, and relaxing or resizing it with learned potentials"}, "ground_state": {"method": "r²SCAN+U", "program": "dft", "energy_above_hull_meV_per_atom": 0, "magnetic_order": "none"}, "notes_on_the_results": {"notes": ["The conductivity would be 8% higher without four-phonon scattering, and unchanged in the relaxation-time approximation.", "Our own correction for the longest sound waves, which phono3py's mesh samples poorly, gives 10% of the conductivity.", "The grains' walls are taken to scatter every phonon. The conductivity in grains includes 0.65 W/(m K) of tunnelling, which was calculated again with the walls' scattering added to the modes' widths. The values by axis within one grain include tunnelling.", "Tunnelling isn't calculated again for the mean values without four-phonon scattering and with one isotope of each element, but is held at 0.65 W/(m K).", "By the fitted force constants, the lowest optical mode at Γ is 121 cm⁻¹, with 98% of its kinetic energy on Sr; and the lowest mode of the waves that double the cell, at q = (1/2, 0, 1/2), is 85 cm⁻¹, moving the atoms mostly perpendicular to c, with 67% of its kinetic energy on Sr and 16% on O. A mode can be low because its atoms are heavy, so these shares needn't show which atom is held most loosely.", "A separate calculation of its harmonic spectrum, by frozen waves, found no imaginary mode at its own wavevectors."]}, "run_times": {"this_property": ["Drawing of randomly displaced supercells: 3 s on 4 vCPUs (Intel Xeon).", "r²SCAN+U single point, 56 runs: from 9 s (66 atoms, 2×2×2 k-mesh) to 43 s (110 atoms, 2×2×2 k-mesh) on 16 vCPUs (AMD EPYC), summing to 16 min.", "r²SCAN+U single point, 12 runs (66 atoms, 4 k-points): 23 to 27 s each on 4 vCPUs (AMD EPYC), summing to 5.0 min.", "r²SCAN+U DFPT permittivity and Born charges with their ground state (22 atoms, 54 k-points, further k-points of its own for the field's response): 31 s on 16 vCPUs (AMD EPYC).", "phono3py and FourPhonon, phonon Boltzmann transport with three-phonon scattering and randomly sampled four-phonon processes, after a fit of force constants to given forces (22 atoms, 375 three-phonon q-points): 6.1 min on 16 vCPUs (AMD EPYC).", "Together these used 6.4 vCPU-hours."]}}